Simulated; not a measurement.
{"property": "binding energies and charge levels of a defect pair", "host": "wurtzite ZnO", "formula": "ZnO", "space_group": "P6_3mc", "defect": "In on a site of Zn next to Sn on a site of Zn", "symbol": "In_Zn–Sn_Zn", "method": "The defects' values and the gaps are calculated by DFT, and not measured. The main ones are the hybrid HSE06's, with PBE0's and r²SCAN's beside them where those were obtained. The program is the DFT code, a plane-wave PAW code, at 420 eV, with one mean-value k-point in each supercell. In every functional the cell is held at r²SCAN's lattice, and the host's sites and the distances between them are r²SCAN's. At each charge r²SCAN relaxed many starts in the small cell (sites, bonds made or broken, spins and random moves), and the best of those in the main cell. HSE06 then relaxed the best few at the charges that might be stable, with further starts where a carrier might settle on one atom. PBE0, whose gap is wider, relaxed HSE06's lowest states again. Charged cells have Kumagai and Oba's correction (Phys. Rev. B 89, 195205), by our own code, with the static permittivity. Band edges are the perfect crystal's in the same functional, a hybrid's from a coarse mesh plus r²SCAN's change to a fine one, and they aren't shifted to the measured gap. As a check of the size, r²SCAN's lowest structures were relaxed again in the large cell. There is no spin–orbit coupling, dispersion term or vibrational energy. Each run's spin is collinear and fixed. Open shells with no net spin were tried only on dangling bonds in a covalent crystal, or where some moments had turned over by themselves. Holes on separate anions were mostly tried only with parallel spins, so their net spin is undecided.", "known_error": "Against 60 measured levels of pairs, most of them in Si and none a deep one in an oxide, this method's HSE06 missed by 0.09 eV on average and by at most 0.42, so close levels or spins may be in the wrong order, and 14 of the 60 came out metastable or at or beyond a band's edge. Against 18 measured binding energies HSE06 missed by 0.21 eV on average and by at most 0.74, nearly always binding too strongly. Other functionals' values weren't checked against measurements. Levels in wide-gap oxides and nitrides are probably less sure, since they move with the share of exact exchange. The large cell moved about 95% of r²SCAN's levels and bindings by 0.09 eV or less, though it tends to move a layered host's further. Searching 61 defects again, with three times the random moves, found a lower state in HSE06 for 5 of them, by 0.2 to 0.5 eV, and at 7 of 183 stable charges.", "definitions": "The two parts are nearest neighbours of their kinds of site, and an interstitial lies beside its partner or on an atom beside it. A binding energy is the separate parts' energy less the pair's, so it's positive where they attract. At a fixed charge the parts share it in the cheapest way that their counted states allow, which may leave a hole (h⁺) or an electron (e⁻) to the crystal. At a given Fermi level each has its own stable charge, and electrons come and go at that level. A neutral defect is the lowest of its neutral state and its charged ones with their carriers given to the crystal, at the band's edge or self-trapped. Each charge has the lowest sites, shape and spin that were found for it, so a level may join states on unlike sites. Levels are thermodynamic. Stable charges, structures and unlabelled values are HSE06's. A level at or just beyond an edge is of a localised state, and may lie inside the real gap, above all where HSE06's is too narrow. Another functional's values are for the same charges, from its own valence band, and may lie outside its own gap. They're left out where no such state was obtained in it, or its lowest isn't counted. A state isn't counted if a carrier has over 30% of its weight spread on the far half of the atoms, so shallow, hydrogen-like levels are missing, and such a donor or acceptor shows as charged across the gap. Nor is one in which the host breaks down at an extreme charge, by joining its anions with more holes than the parts bring or by further atoms leaving their sites, though most that have a milder charge's shape do count, as do most pairs with v_O at +2. Such states weren't searched in full. A state's energy is its cell's less the perfect cell's, with its electrons exchanged at the valence band's top and no reservoir for its atoms. Its nearest atoms are in Å from its middle. An atom's moment is the spin in its share of the cell, which can be a neighbour's dangling bond's. A small v is a vacancy.", "notes_with_values_in_HSE06_unless_they_name_another_method": [], "band_gap_eV": {"HSE06": 2.53, "PBE0": 3.21, "r2SCAN": 1.24}, "binding_energies": {"at_fixed_charge": [{"reaction": "In_Zn(+1) + Sn_Zn(+2) → In_Zn–Sn_Zn(+3)", "binding_eV": {"HSE06": -0.87, "PBE0": -0.88, "r2SCAN": -0.92, "r2SCAN_in_the_large_cell": -0.92}}, {"reaction": "In_Zn(+1) + Sn_Zn(+1) → In_Zn–Sn_Zn(+2)", "binding_eV": {"HSE06": -0.5, "PBE0": -0.49, "r2SCAN": -0.5, "r2SCAN_in_the_large_cell": -0.55}}, {"reaction": "In_Zn(+1) + Sn_Zn(+1) + e⁻ → In_Zn–Sn_Zn(+1)", "binding_eV": {"HSE06": 0.07}}], "by_fermi_level_in_HSE06": [{"fermi_level": "the valence band's top", "reaction": "In_Zn(+1) + Sn_Zn(+2) → In_Zn–Sn_Zn(+3)", "binding_eV": {"HSE06": -0.87}}, {"fermi_level": "mid-gap", "reaction": "In_Zn(+1) + Sn_Zn(+2) → In_Zn–Sn_Zn(+3)", "binding_eV": {"HSE06": -0.87}}, {"fermi_level": "the conduction band's bottom", "reaction": "In_Zn(+1) + Sn_Zn(+1) + e⁻ → In_Zn–Sn_Zn(+1)", "binding_eV": {"HSE06": 0.07}}], "between_neutral_defects_in_HSE06": {"binding_eV": {"HSE06": 0.07}, "with_their_carriers_in_the_crystal": ["In_Zn–Sn_Zn(+1)", "In_Zn(+1)", "Sn_Zn(+1)"]}, "further_apart_in_r2SCAN": {"charge": 3, "about": "Some pairings beyond nearest neighbours, on the nearest pair's kinds of site, each relaxed once at its spin, with no search. A negative energy means that it's bound more strongly.", "pairings": [{"sites_apart_Å": 4.56, "energy_above_the_nearest_pair_eV": {"r2SCAN": -0.28}}, {"sites_apart_Å": 4.56, "energy_above_the_nearest_pair_eV": {"r2SCAN": -0.25}}]}}, "stable_charges_in_HSE06": [3, 2, 1], "charge_transition_levels": [{"transition": "(+3/+2)", "above_valence_band_eV": {"HSE06": 1.93, "PBE0": 2.32, "r2SCAN": 0.83, "r2SCAN_in_the_large_cell": 0.81}, "below_conduction_band_in_HSE06_eV": 0.6}, {"transition": "(+2/+1)", "above_valence_band_eV": {"HSE06": 1.97, "PBE0": 2.34, "r2SCAN": 1.05, "r2SCAN_in_the_large_cell": 1.03}, "below_conduction_band_in_HSE06_eV": 0.56}], "parts_alone": {"In_Zn": {"stable_charges_in_HSE06": [1], "charge_transition_levels": []}, "Sn_Zn": {"stable_charges_in_HSE06": [2, 1], "charge_transition_levels": [{"transition": "(+2/+1)", "above_valence_band_eV": {"HSE06": 2.31, "PBE0": 2.7, "r2SCAN": 1.24, "r2SCAN_in_the_large_cell": 1.18}, "below_conduction_band_in_HSE06_eV": 0.22}], "levels_at_or_just_beyond_an_edge_in_HSE06": [{"transition": "(+1/0)", "above_valence_band_eV": {"HSE06": 2.59, "PBE0": 2.96, "r2SCAN": 1.53, "r2SCAN_in_the_large_cell": 1.42}, "below_conduction_band_in_HSE06_eV": -0.06, "below_conduction_band_in_PBE0_eV": 0.25}]}}, "states": [{"method": "HSE06", "charge": 3, "stable_for_fermi_levels_eV": [0.0, 1.93], "net_spin_μB": 0, "structure": "One Sn lies 0.31 Å from a 4-fold site of Zn, with 5 O at 1.96 to 2.18 Å. One In lies on a 4-fold site of Zn, with 4 O at 2.02 to 2.08 Å. Those two atoms are 3.44 Å apart. Of the host's other atoms, these have drawn apart: O–Zn from 1.98 to 3.13 Å.", "energy_eV": {"HSE06": -4995.524}, "of_which_Kumagai_Oba_correction_eV": 2.053, "nearest_atoms": ["Sn 1.71 -0.01 -0.15", "In -1.71 0.01 0.15", "O 3.38 -1.02 -0.41", "O 1.65 1.94 -0.41", "O 0.00 -1.02 -0.42", "O -3.31 -1.01 -0.52", "O -1.57 1.93 -0.51", "O -1.58 -0.01 2.19", "O 1.65 -0.02 1.89", "O 1.68 -0.02 -2.34"], "next_state_found": {"method": "HSE06", "higher_by_eV": {"HSE06": 0.1}, "net_spin_μB": 0, "structure": "One In lies on a 4-fold site of Zn, with 4 O at 2.03 to 2.11 Å. One Sn lies on a 4-fold site of Zn, with 4 O at 1.95 to 2.01 Å. Those two atoms are 3.41 Å apart."}}, {"method": "HSE06", "charge": 2, "stable_for_fermi_levels_eV": [1.93, 1.97], "net_spin_μB": 1, "structure": "One In lies on a 4-fold site of Zn, with 4 O at 2.03 to 2.13 Å. One Sn lies on a 4-fold site of Zn, with 4 O at 2.01 to 2.04 Å. Those two atoms are 3.39 Å apart. Its largest moments, in μB, are 0.17 on Sn.", "energy_eV": {"HSE06": -4993.59}, "of_which_Kumagai_Oba_correction_eV": 1.122, "nearest_atoms": ["In 0.00 -0.96 -1.40", "Sn 0.00 0.96 1.40", "O 0.00 0.96 3.40", "O -1.64 1.91 0.73", "O 1.64 1.91 0.73", "O 1.72 -1.92 -1.91", "O -1.72 -1.91 -1.91", "O 0.00 -0.97 0.73", "O 0.00 1.03 -1.86"], "next_state_found": {"method": "HSE06", "higher_by_eV": {"HSE06": 0.02}, "net_spin_μB": 1, "structure": "One In lies on a 4-fold site of Zn, with 4 O at 2.03 to 2.10 Å. One Sn lies on a 4-fold site of Zn, with 4 O at 1.99 to 2.04 Å. Those two atoms are 3.35 Å apart. Its largest moments, in μB, are 0.17 on Sn."}}, {"method": "HSE06", "charge": 1, "stable_for_fermi_levels_eV": [1.97, 2.53], "net_spin_μB": 0, "structure": "One In lies on a 4-fold site of Zn, with 4 O at 2.06 to 2.10 Å. One Sn lies on a 4-fold site of Zn, with 4 O at 2.05 to 2.22 Å. Those two atoms are 2.97 Å apart.", "energy_eV": {"HSE06": -4991.622}, "of_which_Kumagai_Oba_correction_eV": 0.381, "nearest_atoms": ["In -1.48 0.05 -0.04", "Sn 1.48 -0.05 0.04", "O 3.19 0.90 -0.59", "O -3.21 0.99 -0.64", "O -1.56 -1.92 -0.69", "O -1.55 0.05 2.05", "O -0.03 1.30 -0.88", "O 1.79 -1.98 -0.72", "O 1.77 0.04 2.13"], "next_state_found": {"method": "HSE06", "higher_by_eV": {"HSE06": 0.08}, "net_spin_μB": 0, "structure": "One Sn lies on a 4-fold site of Zn, with 4 O at 2.07 to 2.32 Å. One In lies on a 4-fold site of Zn, with 4 O at 2.06 to 2.07 Å. Those two atoms are 3.03 Å apart."}}], "search": {"charges_tried": [-1, 0, 1, 2, 3], "r2SCAN_relaxations_in_the_small_cell": 308, "r2SCAN_relaxations_in_the_main_cell": 28, "HSE06_relaxations": 10}, "host_crystal": {"lattice": "relaxed in r²SCAN", "primitive_cell_Å": ["3.2351 0.0000 0.0000", "-1.6176 2.8017 0.0000", "0.0000 0.0000 5.2112"], "atoms_Å": ["Zn 0.0000 1.8678 5.2096", "Zn 1.6176 0.9339 2.6040", "O 0.0000 1.8678 1.9767", "O 1.6176 0.9339 4.5823"], "static_permittivity_in_r2SCAN_xx_yy_zz": [8.8, 8.8, 9.7], "supercells": {"small": {"atoms": 72, "nearest_image_Å": 10}, "main": {"atoms": 140, "nearest_image_Å": 12.4, "matrix": [[2, 4, -1], [1, -3, -1], [-4, -3, -1]], "k_point": [0.23, -0.23, 0.25]}, "large": {"atoms": 280, "nearest_image_Å": 16}}}, "run_times": ["search of many r²SCAN relaxations, four at a time, in the small cell, 9 runs (72 atoms): 511 to 1,303 s each on 16 vCPUs (AMD EPYC).", "r²SCAN relaxation, in the main cell, 33 runs: 40 to 200 s each on 8 vCPUs (AMD EPYC, Intel Xeon).", "HSE06 band edges, in the primitive cell (4 atoms): 8 s on 32 vCPUs (AMD EPYC).", "r²SCAN band edges, in the primitive cell, 2 runs (4 atoms): 5 to 10 s each on 32 vCPUs (AMD EPYC).", "HSE06 relaxation, in the main cell, 11 runs: 5 to 10 s each on one H100.", "r²SCAN relaxation, in the large cell: 57 s on 32 vCPUs (AMD EPYC).", "r²SCAN relaxation, in the large cell, 3 runs: 6 to 8 s each on one H100.", "PBE0 relaxation, in the main cell, 4 runs: 5 to 11 s each on one H100.", "PBE0 band edges, in the primitive cell (4 atoms): 7 s on 32 vCPUs (AMD EPYC)."]}